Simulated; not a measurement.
{"formula": "Li2CeSc2Se6", "space_group": "C2/m", "property": "spin–orbit splittings at the band edges", "method": {"name": "r²SCAN with spin–orbit coupling", "program": "dft", "known_error": "In our tests on 11 semiconductors with no atom heavier than tellurium, r²SCAN's split-off energies were typically 5% under the measured ones (in Carrier and Wei, arXiv:cond-mat/0403409), while its gaps are usually too narrow, and its spin splittings have had only one test against measurement (Sakano et al., arXiv:1205.3005)."}, "notes": ["The bands, and so the gap, were made self-consistent with spin–orbit coupling, with no atom moved.", "The crystal has an inversion, which with time reversal keeps every level twofold, so no band's spins are split.", "Coordinates of k are in the reciprocal axes of the conventional cell.", "The remaining notes are on the crystal's structure and ground state.", "r²SCAN leaves the 4f electron of trivalent Ce at the Fermi level, which can make an insulator a metal. A partly filled 4f shell has several states in r²SCAN, and a calculation can end in one that is up to 0.1 eV per atom above the lowest."], "caution": "The crystal's structure or ground state is in some doubt; see the notes after the results.", "structure": {"cell": {"a": 6.831, "b": 11.916, "c": 6.818, "beta": 109.6}, "sites": [["Li", "4g", 0, 0.1672, 0], ["Ce", "2c", 0, 0, 0.5], ["Sc", "4h", 0, 0.3338, 0.5], ["Se", "4i", 0.2636, 0, 0.2578], ["Se", "8j", 0.2497, 0.3253, 0.2589]], "relaxed_in": "r²SCAN", "starting_structure": "a calculated one from the Alexandria database"}, "values": {"r²SCAN_gap_without_the_coupling_eV": 0.99, "r²SCAN_gap_with_the_coupling_eV": 0.9, "valence_top_at": "near k = (0, 0.33, 0)", "conduction_bottom_at": "zone-boundary point k = (0, 0, 0.5)", "valence_spin_splitting_meV": 0, "valence_spin_splitting_coefficient_α_eV_Å": 0, "conduction_spin_splitting_meV": 0, "conduction_spin_splitting_coefficient_α_eV_Å": 0}, "ground_state": {"method": "r²SCAN", "program": "dft", "energy_above_hull_meV_per_atom": 54, "magnetic_order": "none"}, "notes_on_the_results": {"notes": ["Without the coupling, neither edge is a threefold level that lies clear of the other bands, so no split-off energy is given.", "The remaining notes are on the crystal's structure and ground state.", "At its size, the gap in r²SCAN is typically 20 to 40% too narrow, by our tests, and can be under half the real one.", "Its Ce comes out tetravalent, with no moment, which is doubtful in a compound without N, O, F or Cl: in our tests Ce was trivalent in all 30 such compounds that had a gap and a measured structure, though most of their formulas ask for that. So the real crystal, if it exists, may have moments on Ce, and then a narrower gap or none, whatever the method's usual error."]}, "run_times": {"this_property": ["r²SCAN+SOC single point with band energies (11 atoms, 4×4×4 k-mesh, with a search for the band edges over many further k-points): 20 s on 16 vCPUs (Intel Xeon)."]}}